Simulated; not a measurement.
{"formula": "BaCaAu3", "space_group": "Cmcm", "property": "surface energy and work function", "of": {"face": "(0 1 0)", "termination": "Ca, with Au at 0.60 Å beneath it as cut"}, "method": {"name": "r²SCAN on a slab", "program": "dft", "known_error": "In our r²SCAN tests, work functions were 0.2 eV too low on average and up to 0.7 (37 faces of 16 crystals), and five elements' mean surface energies within 21% of measurement; compounds' are untested."}, "notes": ["The surface stress is rough: in our test on one face of a metal, it went from 0.8 to 1.9 N/m with the mesh and the thickness.", "The cut breaks 10.4 Ca–Au (3.03 Å) bonds per nm², for the two new faces together.", "The slab is bare and stoichiometric. A learned potential (PET-OMat) chose its cut and starting positions, from which r²SCAN relaxed it. A reconstruction may have been missed, and no other thickness was tried.", "The values leave out spin–orbit coupling."], "values": {"surface_energy_J_per_m2": 0.65, "work_function_eV": 2.74, "tensile_surface_stress_averaged_over_directions_N_per_m": 0.7, "outer_atoms_move_out_from_slab_middle_A": {"Ca": -0.05}}, "structure": {"cell": {"a": 4.114, "b": 28.327, "c": 4.659}, "sites": [["Ba", "4c", 0, 0.0754, 0.25], ["Ca", "4c", 0, 0.793, 0.25], ["Au", "4c", 0, 0.3727, 0.25], ["Au", "4c", 0, 0.4725, 0.25], ["Au", "4c", 0, 0.6859, 0.25]], "relaxed_in": "r²SCAN", "starting_structure": "a calculated one from the Alexandria database", "slab": {"atoms": 10, "thickness_A": 14.2, "surface_cell": {"a": 4.11, "b": 4.66, "gamma": 90.0}}}, "ground_state": {"method": "r²SCAN", "program": "dft", "energy_above_hull_meV_per_atom": 11, "magnetic_order": "none"}, "run_times": {"this_property": ["The learned potential PET-OMat, first guess at the structure, which DFT may not use (10 atoms): 9 s on 4 vCPUs (AMD EPYC).", "The learned potential PET-OMat, screening and relaxations of candidate slabs, 3 runs (at most 112 atoms): from 27 s (1 face) to 2.9 min (15 faces) on 16 vCPUs, summing to 3.8 min.", "r²SCAN relaxation in a fixed cell, 3 runs (cell with vacuum): from 7 s (10 atoms, 72 k-points, 4 steps) to 2.1 min (40 atoms, 18 k-points, 4 steps) on 16 vCPUs, summing to 2.9 min.", "r²SCAN single point, 5 runs: from 14 s (10 atoms, 840 k-points) to 62 s (40 atoms, 36 k-points, cell with vacuum) on 16 vCPUs, summing to 3.3 min.", "r²SCAN single point (10 atoms, 168 k-points, cell with vacuum): 61 s on 4 vCPUs (Intel Xeon).", "Together these used 2.7 vCPU-hours.", "These runs were for 3 cuts of its faces together."]}}